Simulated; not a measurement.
{"formula": "RbBi3O4I2", "space_group": "Amm2", "property": "relaxed structure and formation energy", "method": {"name": "r²SCAN", "program": "dft", "known_error": "On oxides and halides in our tests, it missed measured formation enthalpies by 0.07 eV per atom and volumes by 1% on average. Its competing phases and elements may have used any of our builds. Put on one zero, their energies agreed within 0.13 meV per atom in nine of ten, but about one magnetic run in fifty ended in another state."}, "notes": ["A learned potential took the relaxation's first steps, and DFT finished it. No distortion of lower symmetry was looked for, except any that an order of spins or orbitals brings, so the crystal may be unstable against one.", "The values with spin–orbit coupling rest on a further run, with no atom moved. All the others leave it out. In our tests on four compounds of Pb, formation energies lay 0.12 eV per atom below measured enthalpies on average without the coupling, and 0.03 below with it.", "The hull is built from a list of measured and predicted phases of these elements, in the same method. Most of those were relaxed by a learned potential and then loosely by DFT, which in a few left the potential's cell as it was.", "Without spin–orbit coupling, which lowers free atoms of Tl, Pb, Bi and Po, the cohesive energy is too high.", "A label such as Bi1 counts that element's sites, in the structure's order.", "The formation energy is relative to bcc Rb, rhombohedral Bi, O₂ molecules and solid I₂.", "Our list of phases has no other structure of this formula, so none was compared.", "With spin–orbit coupling a gap in r²SCAN is usually too narrow, so it needn't be nearer the real one than the gap without."], "values": {"formation_energy_eV_per_atom": -1.298, "energy_above_hull_meV_per_atom": 41, "cohesive_energy_eV_per_atom": 3.44, "band_gap_eV": 2.15, "gap_is_direct": false, "least_direct_gap_eV": 2.56, "density_g_per_cm3": 7.15, "volume_Å3_per_atom": 23.93, "magnetic_order": "none", "formation_energy_with_spin_orbit_eV_per_atom": -1.164, "band_gap_with_spin_orbit_eV": 1.59, "least_direct_gap_with_spin_orbit_eV": 1.8, "dimensions_of_bonding": 3, "is_polar": true, "nearest_neighbours_Å": {"Bi–O": 2.2, "Rb–O": 2.83, "Bi–I": 3.54, "Rb–I": 3.55}, "neighbours": {"Rb": "4 O at 2.83 Å and 4 I (2 at 3.55 and 2 at 3.67 Å) [distorted RbO₄I₄ square antiprism]", "Bi1 and Bi3": "4 O at 2.28 to 2.29 Å, 4 I at 3.54 to 3.68 Å and 2 Bi at 3.57 Å", "Bi2": "4 O at 2.20 Å, 4 Bi at 3.57 Å, 4 I (2 at 4.03 and 2 at 4.20 Å) and 4 Rb at 4.13 Å [1 more I at 4.42 Å]", "O": "3 Bi (1 at 2.20, 1 at 2.28 and 1 at 2.29 Å) and 1 Rb at 2.83 Å", "I1": "6 Bi (4 at 3.54 and 2 at 4.20 Å) and 2 Rb at 3.67 Å", "I2": "2 Rb at 3.55 Å and 4 Bi (2 at 3.67 and 2 at 3.68 Å)"}, "lowest_mixture_of_other_formulas": [{"formula": "Bi3O4I", "space_group": "Pna2_1", "share_of_atoms": 0.8, "formation_energy_eV_per_atom": -1.241, "structure_is_by_analogy": true}, {"formula": "RbI", "space_group": "Fm-3m", "share_of_atoms": 0.2, "formation_energy_eV_per_atom": -1.728, "structure_is_from": "the Materials Project"}], "energy_above_that_mixture_meV_per_atom": 41}, "structure": {"cell": {"a": 5.755, "b": 5.734, "c": 14.506}, "sites": [["Rb", "2a", 0, 0, 0], ["Bi", "2a", 0, 0, 0.3013], ["Bi", "2b", 0.5, 0, 0.4475], ["Bi", "2b", 0.5, 0, 0.8006], ["O", "8f", 0.2646, 0.2353, 0.373], ["I", "2a", 0, 0, 0.6584], ["I", "2b", 0.5, 0, 0.1428]], "relaxed_in": "r²SCAN", "before_relaxation": {"source": "a calculated one, made by putting other elements into a structure from the Materials Project or the Crystallography Open Database and relaxing it with the learned potential PET-OMat", "space_group": "Amm2", "cell": {"a": 5.812, "b": 5.778, "c": 14.791}, "sites": [["Rb", "2a", 0, 0, 0], ["Bi", "2a", 0, 0, 0.3001], ["Bi", "2b", 0.5, 0, 0.4447], ["Bi", "2b", 0.5, 0, 0.799], ["O", "8f", 0.2633, 0.2372, 0.3721], ["I", "2a", 0, 0, 0.6602], ["I", "2b", 0.5, 0, 0.1445]]}}, "notes_on_the_results": {"notes": ["Through its 4 O and 4 I, Bi1 shares faces with 4 Bi, edges with 6 Bi, and corners with 4 Bi. Through its 4 O and 4 I, Bi2 shares a face with 1 Bi, edges with 8 Bi, and corners with 8 Bi. Through its 4 O and 4 I, Bi3 shares faces with 5 Bi, edges with 2 Bi, and corners with 8 Bi. That count leaves out Rb.", "No moments survive from a start with parallel spins.", "The band gap is indirect, from the zone-boundary point k = (0.5, 0.5, 0.5) to the zone-boundary point k = (0, 0, 1). The least direct gap lies at the zone-boundary point k = (0, 0, 1). Here k is in the reciprocal axes of the conventional cell.", "Without spin–orbit coupling, a wide gap in r²SCAN of an oxide of Bi is typically within about 10% of the measured edge of absorption."]}, "run_times": {"relaxation_and_ground_state": ["r²SCAN single point, 2 runs (10 atoms, 36 k-points): 7 s and 8 s (spin-polarised) on 4 vCPUs (Intel Xeon 6975P-C).", "r²SCAN relaxation, 2 runs (10 atoms): 25 s (160 k-points, 2 steps) and 30 s (36 k-points, 6 steps) on 4 vCPUs (Intel Xeon).", "r²SCAN single point with band energies, 4 runs (10 atoms, 36 k-points): from 5 s (bands at 5 k-points) to 15 s (bands at 20 k-points) on 4 vCPUs, summing to 41 s.", "r²SCAN+SOC single point with band energies, 2 runs (10 atoms, 36 k-points): 23 s (with a search for the band edges over many further k-points) and 30 s (bands at 10 k-points) on 4 vCPUs (Intel Xeon 6975P-C).", "Together these used 11 vCPU-minutes."]}}